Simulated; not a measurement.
{"formula": "Sr7H12Br2", "space_group": "P-6", "property": "orbital make-up of the electronic states", "method": {"name": "r²SCAN, with Löwdin's projections of the states", "program": "our DFT code", "known_error": "In our tests on 61 crystals, our DFT code and VASP agreed within 0.05 eV on a centre and 1 point on a share nine times in ten, but another choice of orbitals often changes a share by 10 to 60% of itself, and typically moves a centre by 0.1 eV, or by 0.3 for an early metal's d and 0.7 for a metal's p."}, "notes": ["Our DFT code projects the states on free atoms' orbitals, made orthogonal by Löwdin's method, and our own script averages over energy, so counts and shares are approximate.", "A shell's centre is the mean energy of the middle 80% of its filled states, over all its element's atoms, and its marks are the means around their 10% and 90% points. Its count includes its share of the bonds, so a formally empty shell has one too.", "Energies are from the valence-band top, and states are counted down to −12 eV, or −17 for Br 4p. A shell may have gaps between its marks, so its centre is a mean and needn't be a level. Weight in a distant band can pull a mark far out, and the centre too.", "The shares of the highest filled and the lowest empty state are means over any states that are degenerate with them. Those within 0.3 eV can differ, since a flatter band nearby can outweigh that state.", "The rest of the states lies in shells that aren't named, such as most elements' outer s, or in no orbital, as between the atoms. Most metals' empty p shells aren't projected on, so their neighbours' counts and shares take in part of that weight.", "The empty d shell of Sr is projected on for the shares, and not for the counts.", "The d shell of Sr is wide enough to take in part of the neighbours' states, so its weight in the filled states can be too high.", "These states are calculated without spin–orbit coupling, which would split Br 4p.", "The remaining notes are on the crystal's structure and ground state.", "The gap in r²SCAN is typically 20 to 30% too narrow, by our tests."], "values": {"filled_shells": {"H 1s": {"electrons_per_atom": 1.6, "centre_eV": -0.91, "lower_mark_eV": -2.2, "upper_mark_eV": -0.3}, "Br 4p": {"electrons_per_atom": 5.8, "centre_eV": -2.79, "lower_mark_eV": -3.5, "upper_mark_eV": -1.5}}, "shares_within_0.3_eV_of_the_valence_band_top_percent": {"H 1s": 65, "Sr 4d": 28, "Br 4p": 4, "the rest": 2}, "shares_within_0.3_eV_of_the_conduction_band_bottom_percent": {"Sr 4d": 83, "H 1s": 3, "Br 4p": 1, "the rest": 14}, "shares_of_the_highest_filled_state_percent": {"H 1s": 67, "Sr 4d": 24, "Br 4p": 6, "the rest": 3}, "shares_of_the_lowest_empty_state_percent": {"Sr 4d": 75, "H 1s": 2, "the rest": 23}}, "structure": {"cell": {"a": 10.047, "c": 4.003}, "sites": [["Sr", "1a", 0, 0, 0], ["Sr", "3j", 0.4079, 0.1001, 0], ["Sr", "3k", 0.1098, 0.7169, 0.5], ["H", "3j", 0.121, 0.2746, 0], ["H", "3j", 0.4236, 0.3622, 0], ["H", "3k", 0.0501, 0.4396, 0.5], ["H", "3k", 0.2135, 0.1088, 0.5], ["Br", "1c", "1/3", "2/3", 0], ["Br", "1f", "2/3", "1/3", 0.5]], "relaxed_in": "r²SCAN", "starting_structure": "a calculated one from the Materials Project"}, "ground_state": {"method": "r²SCAN", "program": "our DFT code", "energy_above_hull_meV_per_atom": 0, "magnetic_order": "none"}, "run_times": {"this_property": ["Our DFT code, r²SCAN single point with density of states, 2 runs (21 atoms, 54 k-points, 686-point k-mesh for the density of states): 22 to 31 s each on 16 vCPUs (AMD EPYC).", "Of these, the runs added for the analysis of the shells (methods run: r²SCAN) used 5.9 vCPU-minutes.", "Of these, the runs added for the analysis of the band edges (methods run: r²SCAN) used 8.3 vCPU-minutes.", "A calculation may also rest on runs that weren't added for it."]}}